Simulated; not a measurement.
{"formula": "Bi4MnTe7", "space_group": "C2/m", "property": "electric field gradients and quadrupole couplings", "method": {"name": "r²SCAN+rVV10", "program": "dft", "known_error": "In our tests on 74 crystals, none a known magnet or with a U, 83 quadrupole couplings lay typically 10% from the measured ones, but small ones can be far off, and in four salts with nearly degenerate d orbitals Fe's Mössbauer splittings were mostly 1.6 to 3 times too large."}, "notes": ["The gradients are for atoms at rest. Vzz is the tensor's principal value of largest size. A coupling is the size of eQVzz/h, for the isotope's tabulated quadrupole moment Q (Stone, IAEA, INDC(NDS)-0833, 2021, and for Bi arXiv:2503.19488). A site's number counts its element's sites in the structure's order. The gradients are calculated with harder PAW data than usual, which can change the gradients at elements other than Bi by about a tenth.", "Spin–orbit coupling is left out, which can move the gradients at and beside Bi and Te. In our tests it moved some heavy elements' by next to nothing, and Bi's in Bi₂Se₃ by over half.", "The gradients are those of the magnetic state, whose order, uneven filling of the orbitals or slight distortion can give a site a gradient or an asymmetry that the structure's symmetry forbids. Where it makes a site's atoms differ, the largest is given. An NQR line leaves out the hyperfine field of that order, which would split it.", "The remaining notes are on the crystal's structure and ground state.", "A non-collinear magnetic order, of which none was calculated, may be lower.", "The ground state's band edges weren't searched for again with spin–orbit coupling, so its gap with that may be too wide. The ground state's two gaps alone don't show whether spin–orbit coupling has inverted the bands.", "Without spin–orbit coupling, the gap in r²SCAN+rVV10 of a compound of Pb, Bi or Po can be far wider than the real one, as it is in PbTe and Bi₂Te₃.", "With spin–orbit coupling a gap in r²SCAN+rVV10 is usually too narrow, unless the bands are inverted, so it needn't be nearer the real one than the gap without.", "r²SCAN+rVV10 can choose the wrong magnetic order, or give one to a crystal that really has none."], "values": {"sites": {"Bi1": {"Vzz_1e21_V_per_m2": 5.88, "asymmetry": 0.25, "Vzz_axis": "at 14° to its shortest bond (to Te)", "isotope": "209Bi", "quadrupole_coupling_size_MHz": 60.0, "highest_NQR_line_MHz": 9.96}, "Bi2": {"Vzz_1e21_V_per_m2": -21.1, "asymmetry": 0.1, "Vzz_axis": "at 15° to its shortest bond (to Te)", "isotope": "209Bi", "quadrupole_coupling_size_MHz": 215, "highest_NQR_line_MHz": 35.8}, "Mn": {"Vzz_1e21_V_per_m2": -4.3, "asymmetry": 0.05, "isotope": "55Mn", "quadrupole_coupling_size_MHz": 34.3, "highest_NQR_line_MHz": 10.3}, "Te1": {"Vzz_1e21_V_per_m2": -46.6, "asymmetry": 0.04}, "Te2": {"Vzz_1e21_V_per_m2": -21.6, "asymmetry": 0.02}, "Te3": {"Vzz_1e21_V_per_m2": 8.73, "asymmetry": 0.73}, "Te4": {"Vzz_1e21_V_per_m2": 28.3, "asymmetry": 0.2}}}, "structure": {"cell": {"a": 14.332, "b": 4.37, "c": 13.321, "beta": 105.26}, "sites": [["Bi", "4i", 0.1246, 0, 0.4314], ["Bi", "4i", 0.323, 0, 0.1575], ["Mn", "2a", 0, 0, 0], ["Te", "2d", 0, 0.5, 0.5], ["Te", "4i", 0.0244, 0, 0.7993], ["Te", "4i", 0.26, 0, 0.6491], ["Te", "4i", 0.3515, 0, 0.9464]], "relaxed_in": "r²SCAN+rVV10", "starting_structure": "a guess, made by putting other elements into another crystal's structure, and relaxing or resizing it with learned potentials"}, "ground_state": {"method": "r²SCAN+rVV10", "program": "dft", "energy_above_hull_meV_per_atom": 40, "magnetic_order": "antiferromagnetic"}, "notes_on_the_results": {"notes": ["By Löwdin's projections, Bi1's p orbital along the axis of Vzz holds 0.84 electrons, and the two across it 0.86 each on average; Bi2's p orbital along the axis of Vzz holds 0.91 electrons, and the two across it 0.84 each on average. These counts move charge from anions to cations, so they compare only between sites with like neighbours, and to about 0.03 electron. In our tests an imbalance of under 0.2 electron followed the gradient poorly."]}, "run_times": {"this_property": ["r²SCAN+rVV10 single point with electric field gradients (24 atoms, 60 k-points, spin-polarised, 800 eV cutoff): 2.7 min on 16 vCPUs (AMD EPYC).", "r²SCAN+rVV10 single point (24 atoms, 60 k-points, spin-polarised): 84 s on 16 vCPUs (AMD EPYC).", "Together these used 65 vCPU-minutes."]}}